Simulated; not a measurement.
{"formula": "Cu6TaNbS8", "space_group": "P-4m2", "property": "large polarons", "method": {"name": "r²SCAN, by Fröhlich's model and Feynman's solution of it, from the band masses, the Born charges and the vibrations at Γ", "program": "dft", "known_error": "In our tests on six simple semiconductors and halides, the electrons' coupling lay within 20% of the value that follows from measurements in five (listed by Devreese, arXiv:cond-mat/0004497) and was half of it in CuCl (whose measured phonon we took from memory), and holes, edges of d or f bands and compounds of Pb, Bi or Po weren't tested."}, "notes": ["Spin–orbit coupling is left out. Where an edge is made of the levels of Ta, other than s levels, it can change that carrier's mass severalfold, and the other values change with the mass.", "Masses are in electron masses, at the polar phonons' energy from each band edge, and α is the Fröhlich coupling. The model leaves out short-range forces, which can trap a carrier whatever its α.", "The remaining notes are on the crystal's structure and ground state.", "r²SCAN puts Cu's and Ag's filled d levels too high, so such a compound's gap is typically 0.6 to 1.1 eV too narrow, and can close."], "structure": {"cell": {"a": 7.763, "c": 5.489}, "sites": [["Cu", "1a", 0, 0, 0], ["Cu", "1b", 0.5, 0.5, 0], ["Cu", "4i", 0.2495, 0.2495, 0.5], ["Ta", "1c", 0.5, 0.5, 0.5], ["Nb", "1d", 0, 0, 0.5], ["S", "4j", 0.243, 0, 0.2569], ["S", "4k", 0.2574, 0.5, 0.2575]], "relaxed_in": "r²SCAN", "starting_structure": "a calculated one from the Materials Project"}, "values": {"electron_frohlich_coupling": 0.151, "electron_polaron_binding_meV": 7.5, "electron_polaron_mass_m_e": 1.3, "hole_frohlich_coupling": 0.129, "hole_polaron_binding_meV": 6.4, "hole_polaron_mass_m_e": 0.97, "mean_longitudinal_polar_phonon_meV": 50}, "ground_state": {"method": "r²SCAN", "program": "dft", "energy_above_hull_meV_per_atom": 0, "magnetic_order": "none"}, "notes_on_the_results": {"notes": ["ε∞ is 5.97 and ε₀ is 6.26, and 1/ε∞ − 1/ε₀, as a mean over directions, is 0.00797. The longitudinal polar modes that screen most lie between 30 and 55 meV.", "Electrons: the conductivity mass is 1.3, and α uses ⟨√m⟩² = 1.3. Summed over the polar modes, α is 0.15, and with a mean phonon of 50 meV the length √(ħ/2mω) is 7.7 Å. The polaron is bound by 7.5 meV, and its mass is 1.3. Another valley, 0.05 eV further from the gap, is left out.", "Holes: the conductivity mass is 0.94, and α uses ⟨√m⟩² = 0.95, over 3 bands. Summed over the polar modes, α is 0.13, and with a mean phonon of 50 meV the length √(ħ/2mω) is 9.0 Å. The polaron is bound by 6.4 meV, and its mass is 0.97. By direction and band, the masses run from about 0.61 to 3.1 or more, so one mass stands for them only roughly."]}, "run_times": {"this_property": ["r²SCAN DFPT Γ-point phonons, permittivity and Born charges with their ground state (16 atoms, 48 k-points, further k-points of its own for the field's response): 59 s on 16 vCPUs (AMD EPYC).", "r²SCAN single point with band energies, 2 runs (16 atoms, 45 k-points, bands at 49 k-points): 14 s each on 16 vCPUs (AMD EPYC).", "r²SCAN single point with band energies, 4 runs (16 atoms, 45 k-points): from 12 s (bands at 1 k-point) to 18 s (bands at 9 k-points) on 4 vCPUs (AMD EPYC), summing to 64 s.", "Together these used 27 vCPU-minutes."]}}